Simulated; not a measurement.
{"formula": "Rb2Ge2O3", "space_group": "I2_13", "property": "relaxed structure and formation energy", "method": {"name": "r²SCAN", "program": "dft", "known_error": "On oxides and halides in our tests, it missed measured formation enthalpies by 0.07 eV per atom and volumes by 1% on average. Its competing phases and elements may have used any of our builds. Put on one zero, their energies agreed within 0.13 meV per atom in nine of ten, but about one magnetic run in fifty ended in another state."}, "notes": ["The hull is built from a list of measured and predicted phases of these elements, in the same method. Most of those were relaxed by a learned potential and then loosely by DFT, which in a few left the potential's cell as it was.", "The formation energy is relative to bcc Rb, diamond Ge and O₂ molecules.", "The gap in r²SCAN is typically 20 to 30% too narrow, by our tests."], "caution": "Some of these results are doubtful; see the notes after them.", "structure": {"cell": {"a": 8.284}, "sites": [["Rb", "8a", -0.0109, -0.0109, -0.0109], ["Ge", "8a", 0.224, 0.224, 0.224], ["O", "12b", 0.2386, 0, 0.25]], "relaxed_in": "r²SCAN", "before_relaxation": {"source": "a guess, made by putting other elements into a known structure and scaling its cell", "space_group": "I2_13", "cell": {"a": 8.44}, "sites": [["Rb", "8a", 0.0158, 0.0158, 0.0158], ["Ge", "8a", 0.2481, 0.2481, 0.2481], ["O", "12b", 0.2744, 0, 0.25]]}}, "values": {"formation_energy_eV_per_atom": -1.571, "energy_above_hull_meV_per_atom": 54, "cohesive_energy_eV_per_atom": 4.11, "band_gap_eV": 2.05, "gap_is_direct": false, "least_direct_gap_eV": 2.07, "density_g_per_cm3": 4.25, "volume_Å3_per_atom": 20.31, "magnetic_order": "none", "dimensions_of_bonding": 3, "is_polar": false, "nearest_neighbours_Å": {"Ge–O": 1.87, "Rb–O": 2.99}, "neighbours": {"Rb": "6 O (3 at 2.99 and 3 at 3.00 Å)", "Ge": "3 O at 1.87 Å [GeO₃ trigonal pyramid]", "O": "2 Ge at 1.87 Å (173° apart) and 4 Rb (2 at 2.99 and 2 at 3.00 Å)"}, "shortest_distances_of_other_pairs_Å": {"Rb–Ge": 3.37, "Ge–Ge": 3.74, "Rb–Rb": 3.97}, "lowest_mixture_of_other_formulas": [{"formula": "Rb2GeO3", "space_group": "Pnma", "share_of_atoms": 0.857, "formation_energy_eV_per_atom": -1.896, "structure_is_by_analogy": true}, {"formula": "Ge", "share_of_atoms": 0.143}], "energy_above_that_mixture_meV_per_atom": 54}, "notes_on_the_results": {"notes": ["DFT reaches this structure both by itself and after a learned potential has taken the relaxation's first steps. No distortion of lower symmetry was looked for, except any that an order of spins or orbitals brings, so the crystal may be unstable against one.", "Through its 3 O, Ge shares corners with 3 Ge (Ge–O–Ge 173°). That count leaves out Rb.", "The Rb₂GeO₃ in the mixture lies 2 meV per atom below a measured form, which is in space group P2_1/c (COD 7222595).", "Learned potentials relaxed some other structures of this formula and put them higher, and DFT didn't calculate them, so one may still be lower. The nearest is in space group R-3m, and is estimated to lie about 15 meV per atom higher.", "The relaxed crystal is itself among the listed phases, one built by analogy with a form of K₂Ge₂O₃.", "No moments survive from a start with parallel spins.", "The band gap is indirect, from H to a point near k = (0.89, 0, 0). At their nearest, the two edges' k-points lie 0.08 Å⁻¹ apart. The least direct gap lies at a point near k = (0.97, 0.01, 0). Here k is in the reciprocal axes of the conventional cell."]}, "run_times": {"relaxation_and_ground_state": ["The learned potential PET-MAD, first guess at the structure, which DFT may not use (14 atoms): 17 s on 4 vCPUs (AMD EPYC).", "r²SCAN single point, 3 runs (14 atoms): from 20 s (32 k-points, spin-polarised) to 27 s (6×6×6 k-mesh) on 4 vCPUs (Intel Xeon), summing to 68 s.", "r²SCAN relaxation, 2 runs (14 atoms): 18 s (3×3×3 k-mesh, 6 steps) and 24 s (32 k-points, 5 steps) on 4 vCPUs (Intel Xeon).", "r²SCAN single point with band energies, 3 runs (14 atoms, 32 k-points): from 15 s (bands at 2 k-points) to 29 s (bands at 21 k-points) on 4 vCPUs (Intel Xeon), summing to 69 s.", "Together these used 13 vCPU-minutes."]}}